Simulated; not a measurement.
{"formula": "ZnMo2O7", "space_group": "P2_1", "property": "point defect", "of": {"defect": "O vacancy", "site": ["O", "2a", 0.2543, 0.7882, 0.409]}, "method": {"name": "DD-RSH-CAM supercell at one k-point, with the atoms held where r²SCAN left them after a search in PBEsol, and corrected for its size", "program": "VASP 6.6.1, with our DFT code for the band gap and the permittivities, and pydefect 0.10.1 for the correction", "known_error": "Seven anion vacancies' levels were 0.2 eV from measured ones on average."}, "notes": ["Charges from +2 to −2 were calculated, in a supercell of 60 atoms whose images lie 9.8 Å apart. There, at one mean-value k-point, away from Γ, VASP relaxed 14 defect structures with PBEsol, and then, with r²SCAN, the best at each charge that the defect held. A relaxation stops, often at its first step in the second functional, once it is predicted to gain under 4 meV more in the first or 8 meV in the second, and that gain is counted. One that runs out of steps may have up to 50 meV left. The size correction (after Kumagai and Oba) uses a static permittivity of 6.3 to 8.3 by axis. Of two sites it is on the one that is lowest at a charge of +2, by 1.13 eV in PBEsol. Its other charges were started only there, and on another site its levels may differ. Of the seven sites that O has, only three were calculated.", "VASP then ran DD-RSH-CAM on three of the defect's structures and on the perfect cell, with the atoms held. Those are the states that were stable in r²SCAN or might become so, and the hybrid hasn't tested any other charge. The valence-band top is the perfect cell's highest level, moved by r²SCAN's step from its k-point to the true top, and the gap of 7.1 eV is DD-RSH-CAM's by our DFT code. DD-RSH-CAM's share of exact exchange falls from 100% at short range to 32% at long range, which is the inverse of the crystal's electronic permittivity, and is half way between at 0.4 Å. Where a band edge is made of d levels whose shell isn't full, DD-RSH-CAM's gap can be far too wide: by 1 to 3 eV in the monoxides from MnO to NiO (Liu et al., 2020, J. Phys.: Condens. Matter 32, 015502). In our tests it is 0.7 eV too wide in TiO₂, whose shell is empty, and in LiCoO₂, whose cobalt has no moment, it is 6.5 eV where HSE06 gives 4.2.", "Only the nearest neighbours are listed, so longer bonds may be left out.", "The remaining notes are on the crystal's structure and ground state.", "In a wide-gap oxide of Ti, V, Nb, Ta, Mo or W, the gap in r²SCAN is typically 0 to 15% below the measured edge of absorption, by our tests."], "caution": "Some of these results are doubtful; see the notes after them.", "structure": {"cell": {"a": 5.303, "b": 8.843, "c": 7.757, "beta": 84.76}, "sites": [["Zn", "2a", 0.148, 0, 0.3988], ["Mo", "2a", 0.3249, 0.4749, 0.8893], ["Mo", "2a", 0.3853, 0.6155, 0.3385], ["O", "2a", 0.0248, 0.5058, 0.8195], ["O", "2a", 0.1965, 0.4894, 0.4658], ["O", "2a", 0.2543, 0.7882, 0.409], ["O", "2a", 0.3099, 0.0889, 0.5983], ["O", "2a", 0.4023, 0.2853, 0.8654], ["O", "2a", 0.3266, 0.5333, 0.1191], ["O", "2a", 0.4558, 0.0772, 0.244]], "relaxed_in": "r²SCAN", "starting_structure": "a calculated one from the Alexandria database"}, "values": {"host_band_gap_eV": 7.06, "stable_charges": [2, 1, 0], "transition_levels": [{"charges": "+2/+1", "above_valence_band_eV": 3.96, "below_conduction_band_eV": 3.1}, {"charges": "+1/0", "above_valence_band_eV": 5.48, "below_conduction_band_eV": 1.59}]}, "ground_state": {"method": "r²SCAN", "program": "our DFT code", "energy_above_hull_meV_per_atom": 52, "magnetic_order": "none"}, "notes_on_the_results": {"notes": ["From another starting structure this defect rearranged the whole cell, so a lower form exists, its energies are upper limits, and its levels may be wrong.", "As the Fermi level rises through the gap, the defect's charge goes from +2 to +1, then 0. (+2/+1) lies 3.96 eV above the valence-band top and 3.10 eV below the conduction-band bottom. (+1/0) lies 5.48 eV above the valence-band top and 1.59 eV below the conduction-band bottom. No negative state was found to be stable in the gap.", "Counting from the valence-band top, the study from r²SCAN's energies, in HSE06's gap of 4.9 eV, has (+2/+1) at 2.86 eV; (+1/0) at 3.49 eV. That puts (+2/+1) 2.00 eV and (+1/0) 1.36 eV below HSE06's conduction-band bottom.", "At a charge of +2, one O atom nearby moves 1.2 Å, to lie between two empty sites, and then has 1 Mo at 1.70 Å, while 2 other O atoms move 0.6 to 0.9 Å. At a charge of +1, with one unpaired electron and 83% of the atoms' spin on one Mo, one O atom nearby moves 1.1 Å, to lie between two empty sites, and then has 1 Mo at 1.74 Å and 1 Zn at 2.07 Å, while one other O atom moves 0.7 Å towards the site. At a charge of 0, one O atom nearby moves 1.0 Å, to lie between two empty sites, and then has 1 Mo at 1.74 Å and 1 Zn at 1.98 Å, while one other O atom moves 0.5 Å towards the site.", "At a charge of +2, DD-RSH-CAM leaves a force of 2.2 eV/Å, net of any in the perfect cell, on an atom, so that state might gain up to some tenths of an eV by relaxing.", "It didn't settle on every site, so a lower one may have been missed.", "The remaining notes are on the crystal's structure and ground state.", "The crystal's relaxation moved far from the starting structure."]}, "run_times": {"this_property": ["Our DFT code, r²SCAN DFPT permittivity and Born charges with their ground state (20 atoms, 36 k-points, further k-points of its own for the field's response): 19 s on 16 vCPUs (AMD EPYC).", "Our DFT code, RPA@r²SCAN dielectric matrix at one q-point with its ground state (20 atoms, 2 k-points, 1,511 empty bands, 150 eV screening cutoff): 2.0 min on 16 vCPUs (Intel Xeon).", "Our DFT code, DD-RSH-CAM single point (20 atoms, 20 k-points): 1.7 min on 16 vCPUs (Intel Xeon 6975P-C).", "Our DFT code, DD-RSH-CAM's screened stand-in single point with band energies (20 atoms, 20 k-points, bands at 4 k-points): 3.7 min on 16 vCPUs (AMD EPYC).", "Our DFT code, r²SCAN single point (20 atoms, 36 k-points): 18 s on 4 vCPUs (AMD EPYC).", "Our DFT code, HSE06 single point with band energies (20 atoms, 20 k-points, bands at 4 k-points): 2.8 min on 16 vCPUs (Intel Xeon).", "Our DFT code, r²SCAN single point with band energies (20 atoms, 60 k-points, bands at 4 k-points): 26 s on 4 vCPUs (AMD EPYC).", "Our DFT code, r²SCAN DFPT Γ-point phonons, permittivity and Born charges with their ground state (20 atoms, 36 k-points, further k-points of its own for the field's response): 78 s on 16 vCPUs (AMD EPYC).", "pydefect, finite-size charge corrections, 16 runs: 2 to 3 s each on 4 vCPUs (AMD EPYC), summing to 45 s.", "Its runs, timed or not, include those on the perfect crystal, and the semilocal search for the defect's structures."]}}